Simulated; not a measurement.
{"formula": "LiBiSnCl6", "space_group": "P-31c", "property": "spin–orbit splittings at the band edges", "method": {"name": "r²SCAN with spin–orbit coupling", "program": "dft", "known_error": "In our tests on 11 semiconductors with no atom heavier than tellurium, r²SCAN's split-off energies were typically 5% under the measured ones (in Carrier and Wei, arXiv:cond-mat/0403409), while its gaps are usually too narrow, and its spin splittings have had only one test against measurement (Sakano et al., arXiv:1205.3005)."}, "notes": ["The bands, and so the gap, were made self-consistent with spin–orbit coupling, with no atom moved.", "The crystal has an inversion, which with time reversal keeps every level twofold, so no band's spins are split.", "The remaining notes are on the crystal's structure and ground state.", "Without spin–orbit coupling, the gap in r²SCAN+rVV10 of a compound of Pb, Bi or Po can be far wider than the real one, as it is in PbTe and Bi₂Te₃.", "With spin–orbit coupling a gap in r²SCAN+rVV10 is usually too narrow, so it needn't be nearer the real one than the gap without."], "values": {"r²SCAN_gap_without_the_coupling_eV": 2.91, "r²SCAN_gap_with_the_coupling_eV": 1.87, "valence_top_at": "Γ", "conduction_bottom_at": "Γ", "valence_spin_splitting_meV": 0, "valence_spin_splitting_coefficient_α_eV_Å": 0, "conduction_spin_splitting_meV": 0, "conduction_spin_splitting_coefficient_α_eV_Å": 0}, "structure": {"cell": {"a": 6.694, "c": 12.317}, "sites": [["Li", "2c", "1/3", "2/3", 0.25], ["Bi", "2d", "2/3", "1/3", 0.25], ["Sn", "2b", 0, 0, 0], ["Cl", "12i", 0.0176, 0.3603, 0.1284]], "relaxed_in": "r²SCAN+rVV10", "starting_structure": "a calculated one from the Alexandria database"}, "ground_state": {"method": "r²SCAN+rVV10", "program": "dft", "energy_above_hull_meV_per_atom": 27, "magnetic_order": "none"}, "notes_on_the_results": {"notes": ["Without the coupling, the conduction edge at Γ has three levels within 5.7 meV. With it, the second pair of levels there lies 638 meV higher than the first, and the third 1.26 eV higher. The closest fit to one threefold level has a split-off energy of 950 meV. That doesn't count as a value, since the fit misses one of the levels by 310 meV.", "Without the coupling, the valence edge isn't a threefold level that lies clear of the other bands, so it gets no split-off energy."]}, "run_times": {"this_property": ["r²SCAN single point, 2 runs (18 atoms): 12 s (32 k-points) and 21 s (108 k-points) on 4 vCPUs (Intel Xeon).", "r²SCAN single point with band energies, 2 runs (18 atoms, 32 k-points): 6 s (bands at 29 k-points) and 9 s (bands at 24 k-points) on 16 vCPUs.", "r²SCAN single point with band energies (18 atoms, 32 k-points, bands at 12 k-points): 28 s on 4 vCPUs (Intel Xeon).", "r²SCAN+SOC single point with band energies (18 atoms, 32 k-points, with a search for the band edges over many further k-points): 19 s on 16 vCPUs (Intel Xeon).", "Together these used 13 vCPU-minutes."]}}